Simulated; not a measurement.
{"step": "CHCHCC(C)O* → CCHCC(C)O* + H*", "face": "Ir(211)", "about": "Part of a network of reactions for the thermal atomic layer deposition of Ir on itself. The slab was cut from the crystal at rev-vdW-DF2's lattice (a = 3.859 Å), and is 8.5 Å thick, with its lowest 50% of atoms held. It has (111) terraces three atoms wide, between (100) steps. In rev-vdW-DF2's tests of this slab with Cl, CO and an adatom, a finer k-mesh than the energies' moved an energy of adsorption by up to 0.008 eV (0.4%), a wider cell (where the site was the same) by 0.009 eV (0.5%), and more held layers by 0.02 eV (1.2%), where the percentages are of those energies' mean size.", "method": "Plane-wave PAW DFT in our DFT code. rev-vdW-DF2 made the structures and vibrations, from starts that learned potentials proposed, and r²SCAN+rVV10, optB88-vdW and RPBE are single points on those structures. optB88-vdW is close kin to rev-vdW-DF2, so their agreement shows little, and RPBE has no dispersion, so it binds large fragments too weakly. A star marks what is adsorbed. Each fragment is alone in its cell on a clean face, where a film that grows is crowded and rough. Energies are electronic, with no zero-point energy unless they say so. The slab is Ir72, with its lowest 36 atoms held, in a cell of 1.09 nm² by 25 Å, with a dipole correction. Its k-mesh is 2×2 shifted for structures and 3×3 shifted for energies, which are extrapolated from a Gaussian smearing of 0.2 eV. Each energy had a search for lower electronic states. rev-vdW-DF2's also tested for a magnet, and the other methods have spin only where it found one. Wavenumbers are with the slab held still, so by the reduced mass the stretch of a bond to one of its atoms is too low, by up to about half where that atom is much the lighter. Reactants and products are each at their lowest found, and apart, from runs that aren't among those timed here. Atoms count as bonded within 1.22 times the sum of their covalent radii plus 0.1 Å, and hollows of different stacking aren't told apart.", "search": "The learned potential PET-MAD began 18 scans and 40 guesses with the bonds half made, and refined the lowest, which it also tried at 24 other places. Another learned potential climbed from 32 copies of the lowest tops. DFT tried 4 of the lowest paths, and a lower one may exist. Moves between sites and conformers are taken to be faster than the step. One calculator jumped between all these structures, which is the likely cause of any warning on its trajectory's energy.", "known_errors": ["Against 15 barriers of small molecules on Ru, Rh, Ir and NiAl, derived from measurements (three are those of functionals that match molecular beams, one of them RPBE), the mean absolute error was 0.41 eV (46% of the mean size) in rev-vdW-DF2, 0.50 (55%) in r²SCAN+rVV10, 0.35 (39%) in optB88-vdW and 0.16 (18%) in RPBE. On average rev-vdW-DF2 put the 7 from the gas 0.56 eV (77%) too low, the 5 splittings on the surface 0.29 eV (31%) too low and the 3 recombinations 0.28 eV (22%) too high. In rev-vdW-DF2, 29 differences between them of over 0.2 eV (0.87 on average) were 58% off, and 86% had the right sign. So rev-vdW-DF2 missed our pass mark (0.2 eV and 25%, with differences under 50% off and 85% right in sign). RPBE met it. Trends between faces are barely tested. No measured case had a halogen, a precursor or a large ligand, or was on Mo or a silicide.", "A random 162 steps were searched again on PET-MAD alone, about three times as hard and from another seed. In rev-vdW-DF2 its top was over 0.1 eV lower (about 14% of a typical barrier) in 24, and that much higher in 11. Only 10 of the lower ones were converged saddles that lead to the products, and those were at most 0.5 eV lower.", "As a test of the program alone, VASP made r²SCAN+rVV10 single points on the same structures for 1099 steps of smaller fragments without spin. Its barriers differed from our DFT code's by a mean 0.004 eV (0.6% of their mean size), and by at most 0.03."], "outcome": "The top is a saddle that was converged on DFT's forces, with a negative curvature along its mode. DFT relaxations from its two sides gave the structures before and after it. Those could stop at 0.05 eV/Å, so either may be a shelf and no true minimum.", "top_above_the_reactants_eV": {"rev-vdW-DF2": 0.85, "r²SCAN+rVV10": 0.81, "optB88-vdW": 0.93, "RPBE": 0.91, "range": "0.12 eV, 14% of their mean size (0.12 eV without RPBE)"}, "reaction_energy_eV": {"rev-vdW-DF2": -0.03, "r²SCAN+rVV10": -0.16, "optB88-vdW": 0.13, "RPBE": 0.16, "range": "0.32 eV, 267% of their mean size (0.29 eV without RPBE)", "signs": "differ"}, "rates": {"about": "By transition-state theory, at kT/h over the highest in free energy of the top and the two sides, with no tunnelling, diffusion or count of equivalent paths. Where two fragments meet, a constant is per site, and is to be multiplied by both coverages. The adsorbate's atoms vibrate harmonically on a rigid slab, with imaginary modes and those under 50 cm⁻¹ raised to that, which understates the entropy of what is loosely bound.", "°C": [200, 300, 400], "forward": {"rev-vdW-DF2_zero_point_change_to_the_top_eV": -0.14, "rev-vdW-DF2_prefactor_over_the_top_at_300_°C_per_s": "9.4e+12", "log10_rate_constant_per_s": {"rev-vdW-DF2": [5.3, 6.7, 7.7], "r²SCAN+rVV10": [5.8, 7.1, 8.0], "optB88-vdW": [4.5, 6.0, 7.1], "RPBE": [4.8, 6.3, 7.3], "range": [1.3, 1.1, 0.9], "range_without_RPBE": [1.3, 1.1, 0.9]}}, "backward": {"rev-vdW-DF2_zero_point_change_to_the_top_eV": -0.03, "rev-vdW-DF2_prefactor_over_the_top_at_300_°C_per_s": "1.6e+13", "log10_rate_constant_per_s": {"rev-vdW-DF2": [4.0, 5.7, 6.9], "r²SCAN+rVV10": [3.0, 4.9, 6.2], "optB88-vdW": [4.9, 6.4, 7.4], "RPBE": [5.5, 6.9, 7.9], "range": [2.5, 2.0, 1.7], "range_without_RPBE": [1.9, 1.5, 1.2]}}}, "in_rev-vdW-DF2": {"apart": {"CHCHCC(C)O*": "C to 4 Ir; C to 1 Ir; C to 2 Ir", "CCHCC(C)O*": "C to 3 Ir; C to 1 Ir; C to 2 Ir; C to 4 Ir", "H*": "H to 2 Ir"}, "along_the_path": {"before": {"eV_against_the_top_on_the_structures_mesh": -0.89, "parting_C7–H8_Å": 1.1, "bonded": "C to 4 Ir; C to 1 Ir; C to 2 Ir"}, "top": {"eV_against_the_top_on_the_structures_mesh": 0.0, "parting_C7–H8_Å": 1.51, "bonded": "C to 4 Ir; C to 1 Ir; C to 2 Ir; H to 1 Ir"}, "after": {"eV_against_the_top_on_the_structures_mesh": -0.68, "parting_C7–H8_Å": 2.99, "bonded": "C to 4 Ir; C to 1 Ir; C to 2 Ir; H to 2 Ir"}}, "at_the_top": {"bonds_to_the_slab_Å": {"C1–Ir(s)": [2.12, 2.13, 2.2, 2.21], "C4–Ir(s)": [2.02], "C7–Ir(s)": [1.96, 2.01], "H8–Ir(s)": [1.7]}, "own_bonds_Å": {"C1–C2": 1.51, "C2–O3": 1.22, "C2–C4": 1.49, "C4–C5": 1.36, "C5–H6": 1.09, "C5–C7": 1.46}, "bader_charge_e": -0.84, "bader_charges_e": {"C1": -0.45, "C2": 1.01, "O3": -1.05, "C4": -0.15, "C5": 0.01, "H6": 0.1, "C7": -0.31, "H8": 0.01}, "work_function_eV": {"clean": 5.53, "with_it": 5.62}, "d_band_centre_of_the_bonded_atoms_when_clean_eV": -2.05, "largest_move_of_a_slab_atom_Å": 0.17, "wavenumbers_cm-1": "862i 64 181 195 243 297 333 335 430 467 471 554 606 678 698 806 912 1048 1073 1196 1446 1624 1791 3068", "structure_Å": "C1 0.00 0.00 0.30; C2 0.53 0.67 1.55; O3 0.22 0.31 2.67; C4 1.45 1.80 1.25; C5 2.11 2.61 2.14; H6 2.07 2.55 3.23; C7 2.89 3.57 1.37; H8 4.35 3.52 1.75; Ir(s) -0.60 1.40 -1.30; Ir(s) 1.49 -0.31 -1.29; Ir(s) 0.04 -2.11 0.02; Ir(s) -2.07 -0.39 0.01; Ir(s) 1.85 2.27 -0.67; Ir(s) 2.14 4.87 0.10; Ir(s) 4.37 3.08 0.11"}}, "run_times": ["a search for a fragment's poses with the learned potential PET-MAD (80 atoms): 663 s on 16 vCPUs (AMD EPYC).", "a search for a step's saddles with the learned potential PET-MAD (80 atoms): 375 s on 16 vCPUs (AMD EPYC).", "rev-vdW-DF2 search for a saddle and its ends in our DFT code, with the learned potential PET-MAD choosing the steps, 2 runs (80 atoms): 636 to 1,272 s each on 16 vCPUs (AMD EPYC, Intel Xeon).", "rev-vdW-DF2 relaxation of a slab in our DFT code (72 atoms): 37 s on 16 vCPUs (AMD EPYC).", "rev-vdW-DF2 single point on a slab in our DFT code, with a search for lower electronic states, 3 runs (72 to 80 atoms): 23 to 405 s each on 16 vCPUs (AMD EPYC).", "r²SCAN+rVV10 single point on a slab in our DFT code, with a search for lower electronic states, 2 runs (72 to 80 atoms): 120 to 264 s each on 16 vCPUs (AMD EPYC, Intel Xeon).", "optB88-vdW single point on a slab in our DFT code, with a search for lower electronic states, 2 runs (72 to 80 atoms): 48 to 107 s each on 16 vCPUs (AMD EPYC, Intel Xeon).", "RPBE single point on a slab in our DFT code, with a search for lower electronic states, 2 runs (72 to 80 atoms): 37 to 40 s each on 16 vCPUs (AMD EPYC).", "searches for saddles and their ends with a learned potential, and not DFT (80 atoms): 28 s on one shared H100.", "rev-vdW-DF2 force constants of an adsorbate by finite differences in our DFT code, 2 runs (80 atoms): 432 to 594 s each on 16 vCPUs (AMD EPYC, Intel Xeon)."]}